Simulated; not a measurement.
{"formula": "Y5CSe4", "space_group": "I4/m", "property": "optical response and colour of a metal", "method": {"name": "r²SCAN", "program": "dft", "known_error": "In our tests on 21 metals, its reflectance near 633 nm missed the measured one by 4 percentage points in the median, but by 19 to 28 in copper, TiN and AuAl₂, and in an earlier test by 38 in VN."}, "notes": ["The spectrum is that of independent particles, without local fields or spin–orbit coupling. The free electrons' damping isn't calculated, but taken as 0.1 eV. The transitions between bands are smeared by 0.1 eV, and their lifetimes, which would smooth peaks and dips, are left out.", "A reflectance is a flat surface's at normal incidence, and the colour is that of its mirror reflection in daylight. They and ε are means over polarisations. The film is free-standing and has that mean ε, and the sunlight is AM1.5G. The sphere is far smaller than the wavelength, and a value for a range is a mean over photon energy. The dip is the lowest clear local minimum from 390 to 750 nm, and its place is only rough.", "The lowest plasmon is taken as the first energy at which ε₁ rises through zero with an ε₂ under 2, or under 5 if that zero is sharp. The strongest peak of energy loss can lie far higher."], "structure": {"cell": {"a": 8.943, "c": 5.654}, "sites": [["Y", "2a", 0, 0, 0], ["Y", "8h", 0.2386, 0.4099, 0], ["C", "2b", 0, 0, 0.5], ["Se", "8h", 0.0925, 0.6949, 0]], "relaxed_in": "r²SCAN", "starting_structure": "a calculated one from the Open Quantum Materials Database"}, "values": {"unscreened_plasma_energy_of_free_electrons_eV": 4.4, "least_unscreened_plasma_energy_over_polarisations_eV": 4.13, "polarisation_of_plasmon_and_onset": "along c", "lowest_plasmon_eV": 1.9, "interband_onset_eV": null, "width_of_clear_window_above_plasmon_eV": 0.0, "reflectance_percent": {"450 nm": 24, "550 nm": 13, "633 nm": 15, "650 nm": 18}, "permittivity_at_633_nm": {"ε1": 1.1, "ε2": 2.5}, "dip_in_reflectance": {"wavelength_nm": 580, "reflectance_percent": 11}, "interband_ε2": {"0.5 eV": 14, "0.75 eV": 6.0, "1 eV": 4.3, "1.25 eV": 3.3, "1.5 eV": 2.8, "2 eV": 2.2, "3 eV": 4.0, "5 eV": 7.7}, "colour_CIELAB": {"L*": 45, "a*": 4, "b*": -17, "C*": 17}, "sunlight_absorbed_by_an_opaque_piece_percent": 56, "daylight_through_a_10_nm_film_percent": 77, "width_of_hyperbolic_range_eV": 0.0, "absorption_of_a_small_sphere_in_water_um2_per_um3": {"400 to 700 nm": 15, "700 to 1350 nm": 25}, "mean_interband_ε2_from_800_to_2500_nm": 5.0}, "ground_state": {"method": "r²SCAN", "program": "dft", "energy_above_hull_meV_per_atom": 29, "magnetic_order": "none"}, "notes_on_the_results": {"notes": ["The free electrons' plasma energy is 4.40 eV (4.1 across c and 4.9 along c). The plasmon is given for light polarised along c, where the crystal conducts best. With the transitions between bands, the lowest plasmon lies at 1.90 eV, where that polarisation's ε₁ rises through zero and ε₂, with the free electrons' part, is 1.8. By axis, the lowest plasmons are: none under 8 eV (a zero at 1.74 eV is too damped) across c and 1.90 eV along c.", "Up to 8 eV, the mean ε₂ of the transitions between bands has local peaks of 4.7 at 2.8 eV and 9.1 at 6.0 eV. For light polarised along c, the ε₂ of the transitions between bands is already over 1 at 0.3 eV, the lowest energy that is looked at, so no onset is given. It is over 1 at the plasmon, so no clear window, in which it would stay under 1, opens there.", "At 633 nm, depending on the polarisation, it reflects 16% across c and 13% along c, a contrast of 3 points.", "Between 0.5 and 5 eV, a small sphere of it in water absorbs with its most prominent peak at 1.58 eV, where its cross-section for each volume is 52 μm² per μm³ and ε is −3.5 + 1.9i for the polarisation that absorbs most. The sphere's plasmon needs ε₁ near −3.5 and a small ε₂.", "From 7.13 eV to 7.32 eV, ε₁ is negative for one polarisation and positive for another, and that is the widest of several such stretches. But to count as hyperbolic it has to be larger in size than ε₂ in both, and no such range is 0.05 eV wide. Within that stretch it comes nearest at 7.23 eV, where ε is 0.23 + 7.4i across c and −0.23 + 8.0i along c."]}, "run_times": {"this_property": ["r²SCAN single point with independent-particle optics (10 atoms, 256 k-points, 128-point k-mesh for the optics, 153 bands, k·p interpolation between the k-points): 78 s on 4 vCPUs (AMD EPYC)."]}}